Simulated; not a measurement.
{"formula": "CaBiO(PO4)", "space_group": "P-1", "property": "effective masses", "method": {"name": "r²SCAN without spin–orbit coupling or phonons, as the bare bands' conductivity masses, averaged over each edge's carriers at 300 K", "program": "The DFT code and BoltzTraP2 26.3.1", "known_error": "Without spin–orbit coupling, masses in compounds of Tl, Pb, Bi, Po or At can be far off, and in our tests on two lead chalcogenides were about four times the measured ones or more."}, "notes": ["A carrier's mass is the harmonic mean over directions.", "The distance to the next band is the least at one k-point, among the states within 0.1 eV of the edge.", "Spin–orbit coupling on its heavy atoms can change the masses markedly.", "Coordinates of k are in the reciprocal axes of the conventional cell.", "The remaining notes are on the crystal's structure and ground state.", "With spin–orbit coupling a gap in r²SCAN is usually too narrow, so it needn't be nearer the real one than the gap without."], "values": {"electron_mass_mₑ": 1.7, "electron_masses_by_direction_mₑ": {"at 26° from [1−10]": 0.97, "along [110]": 2.1, "at 20° from [011]": 3.5}, "electron_density_of_states_mass_mₑ": 2.7, "effective_density_of_conduction_states_at_300_K_per_cm3": 1.1e+20, "conduction_bottom_at": "near k = (0.4, 0.28, −0.31)", "distance_to_the_next_conduction_band_eV": 0.85, "hole_mass_mₑ": 1.9, "hole_masses_by_direction_mₑ": {"at 10° from c": 1.2, "at 12° from [1−10]": 1.8, "at 27° from the normal to the bc plane": 6.2}, "hole_density_of_states_mass_mₑ": 2.2, "effective_density_of_valence_states_at_300_K_per_cm3": 8.2e+19, "valence_top_at": "zone-boundary point k = (0.5, 0, −0.5)", "distance_to_the_next_valence_band_eV": 0.44}, "structure": {"cell": {"a": 5.569, "b": 6.676, "c": 6.923, "alpha": 106.25, "beta": 108.14, "gamma": 101.09}, "sites": [["Ca", "2i", 0.1677, 0.1047, 0.3208], ["Bi", "2i", 0.3918, 0.7286, 0.9488], ["P", "2i", 0.2009, 0.6671, 0.3808], ["O", "2i", 0.0202, 0.2307, 0.6075], ["O", "2i", 0.0869, 0.4234, 0.2302], ["O", "2i", 0.2484, 0.9991, 0.9628], ["O", "2i", 0.3775, 0.8036, 0.2984], ["O", "2i", 0.39, 0.6886, 0.6078]], "relaxed_in": "r²SCAN", "starting_structure": "a guess, made by putting other elements into another crystal's structure, and relaxing or resizing it with learned potentials"}, "ground_state": {"method": "r²SCAN", "program": "dft", "energy_above_hull_meV_per_atom": 0, "magnetic_order": "none"}, "notes_on_the_results": {"notes": ["The remaining notes are on the crystal's structure and ground state.", "Without spin–orbit coupling, a wide gap in r²SCAN of an oxide of Bi is typically within about 10% of the measured edge of absorption."]}, "run_times": {"this_property": ["r²SCAN single point with band energies, 5 runs (16 atoms, 48 k-points): from 9 s (bands at 127 k-points) to 14 s (bands at 320 k-points) on 16 vCPUs (AMD EPYC), summing to 62 s.", "r²SCAN single point with band energies (16 atoms, 48 k-points, bands at 1 k-point): 19 s on 4 vCPUs (AMD EPYC).", "BoltzTraP2, band interpolation and Boltzmann transport (16 atoms, 2 bands, 639 irreducible k-points): 9 s on 4 vCPUs (AMD EPYC).", "Together these used 18 vCPU-minutes."]}}